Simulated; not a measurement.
{"formula": "KInP2S7", "space_group": "C2", "property": "core-level binding energy in X-ray photoemission", "of": {"line": "P 2p3/2"}, "method": {"name": "HSE06 without the valence electrons' spin–orbit coupling, with a core electron taken out of one atom in a supercell of 33 atoms, and the valence electrons relaxed (ΔSCF)", "program": "dft", "known_error": "In our tests without moments, this calculation in HSE06 missed 25 measured lines of B to Ti by 0.45 eV on average, mostly on the low side."}, "notes": ["The hole leaves the supercell charged. The DFT code adds 0.49 eV for its periodic images, with the electrons' permittivity of 3.8 to 5.0 that it gives in r²SCAN.", "Counted from the valence band's top, an energy tells as much of that top as of the atom's charge, and a spectrum that is counted from the Fermi level would lie higher.", "The energies are the calculation's own, with no measured line to set their scale. In the supercell, the DFT code's search for a lower state of the electrons was off. Satellites, vibrations and surfaces are left out.", "The remaining notes are on the crystal's structure and ground state.", "The gap in r²SCAN is typically 20 to 30% too narrow, by our tests."], "structure": {"cell": {"a": 8.796, "b": 10.097, "c": 6.415, "beta": 98.08}, "sites": [["K", "2a", 0, 0, 0], ["In", "2b", 0, 0.5846, 0.5], ["P", "4c", 0.2003, 0.2471, 0.586], ["S", "2b", 0, 0.1257, 0.5], ["S", "4c", 0.1493, 0.4095, 0.748], ["S", "4c", 0.1726, 0.6248, 0.2072], ["S", "4c", 0.197, 0.772, 0.6721]], "relaxed_in": "r²SCAN", "starting_structure": "a measured one from the Crystallography Open Database"}, "values": {"binding_energy_from_the_valence_band_top_eV": 130.7, "counted_from": "the valence band's top"}, "ground_state": {"method": "r²SCAN", "program": "dft", "energy_above_hull_meV_per_atom": 0, "magnetic_order": "none"}, "notes_on_the_results": {"notes": ["The same calculation in plain r²SCAN gives 132.91 eV. Part of that difference is the core's own, and alike in all of the element's crystals."]}, "run_times": {"this_property": ["HSE06 single point (11 atoms, 18 k-points): 11 s on 16 vCPUs (AMD EPYC).", "r²SCAN DFPT permittivity and Born charges with their ground state (11 atoms, 75 k-points, further k-points of its own for the field's response): 19 s on 16 vCPUs (AMD EPYC).", "pydefect, image-charge correction: 2 s on 4 vCPUs (AMD EPYC).", "HSE06 ΔSCF core-level binding energy from a ground state and a spin-polarised core-hole run (33 atoms, 6 k-points): 11 min on 16 vCPUs (AMD EPYC).", "r²SCAN single point (11 atoms, 18 k-points): 6 s on 4 vCPUs (AMD EPYC).", "r²SCAN ΔSCF core-level binding energy from a ground state and a spin-polarised core-hole run (33 atoms, 6 k-points): 34 s on 16 vCPUs (AMD EPYC).", "Together these used 3.3 vCPU-hours."]}}